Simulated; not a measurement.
{"formula": "Rh2S3", "space_group": "Pbcn", "property": "relaxed structure and ground state", "method": {"name": "BEEF-vdW", "program": "VASP 6.6.1", "in_general": "The crystal is relaxed with density functional theory in VASP, a plane-wave PAW code, using BEEF-vdW, a nonlocal van der Waals functional that was trained on molecules, solids and surfaces, with spin. DFT starts from a learned potential's guess (PET-MAD or PET-OMat) where that lies near the starting structure, and from the starting structure too where the guess goes far. A few collinear magnetic orders are tried wherever a moment survives, and the relaxation keeps the starting symmetry unless such an order lowers it. All this is at 0 K, for perfectly ordered crystals, without zero-point energy, spin–orbit coupling or a Hubbard U. VASP gives the energies, forces and stresses, and our own optimiser moves the atoms and the cell, with the stress corrected for the finite cutoff."}, "values": {"volume_Å3_per_atom": 16.24, "density_g_per_cm3": 6.17, "formation_energy_eV_per_atom": -0.445, "band_gap_eV": 0.22, "least_direct_gap_eV": 0.22, "magnetic_order": "none"}, "structure": {"cell": {"a": 8.601, "b": 6.072, "c": 6.221}, "sites": [["Rh", "8d", 0.1063, 0.2485, 0.0328], ["S", "4c", 0, 0.5475, 0.25], ["S", "8d", 0.1512, 0.1093, 0.3937]], "relaxed_in": "BEEF-vdW", "starting_structure": "a measured one from the Crystallography Open Database", "before_relaxation": {"space_group": "Pbcn", "cell": {"a": 8.462, "b": 5.985, "c": 6.138}, "sites": [["Rh", "8d", 0.1065, 0.2483, 0.0338], ["S", "4c", 0, 0.5475, 0.25], ["S", "8d", 0.1518, 0.1094, 0.393]]}}, "measured": ["Measured at an unlisted temperature: a = 8.462 Å, b = 5.985 Å and c = 6.138 Å (Parthé et al., Acta Crystallographica, 1967; COD 9007492). The relaxed volume is 4.5% larger. In the measured cell, the relaxed fractional coordinates put every atom within 0.01 Å of its measured place."], "notes_on_the_results": {"notes": ["Relaxed Rh₂S₃: space group Pbcn, 20 atoms in the primitive cell, 16.24 Å³ per atom, 6.17 g/cm³", "Neighbours: Rh has 6 S at 2.34 to 2.44 Å [RhS₆ octahedron, angles 79 to 109°]. S1 has 4 Rh (2 at 2.34 and 2 at 2.44 Å). S2 has 4 Rh at 2.37 to 2.43 Å. The shortest Rh–Rh distance is 3.26 Å.", "Formation energy: −0.445 eV per atom, from fcc Rh (space group Fm-3m) and orthorhombic S₈ (space group Fddd).", "Magnetism: no moments survive from a start with parallel spins.", "Band gap (BEEF-vdW): 0.22 eV, direct, at Γ."]}, "run_times": {"this_calculation": ["VASP, BEEF-vdW single point, 3 runs (20 atoms): from 2.1 min (72 k-points) to 5.8 min (64 k-points) on 32 vCPUs, summing to 10 min.", "The learned potential PET-OMat, finite-difference Hessian to precondition DFT's relaxation (20 atoms): 9 s on 4 vCPUs (Intel Xeon).", "VASP, BEEF-vdW relaxation (20 atoms, 72 k-points, 4 steps): 4.0 min on 32 vCPUs (Intel Xeon).", "VASP, BEEF-vdW single point with band energies (20 atoms, 72 k-points, bands at 106 k-points): 4.8 min on 32 vCPUs (AMD EPYC).", "Together these used 10 vCPU-hours."]}}